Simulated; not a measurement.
{"formula": "SrCo2Sb2", "space_group": "I4/mmm", "property": "magnetocrystalline anisotropy and orbital moments", "method": {"name": "r²SCAN with spin–orbit coupling, in the projected form, by second variation, summed by tetrahedra", "program": "dft", "known_error": "On 20 ferromagnetic metals in our tests, given their measured structures and orders, it had the measured easy direction for 16 and the anisotropy constant within a factor of two for 10, but another order can reverse its sign. r²SCAN has no unique form for spins that can tilt. On 60 random magnets with small cells, in the DFT code but with smearing, older PAW data and coarser k-meshes, the spin–orbit part in its multicollinear form, which we trust less, differed from the projected form's by a median of 21%, and had the other sign for 6. In the projected form, second variation came within 10% of self-consistent runs for 56 of the 58 of those that had both."}, "notes": ["The anisotropy is for 0 K, and includes the dipolar energy. We haven't tested the orbital moments against measurements.", "The remaining notes are on the crystal's structure and ground state.", "r²SCAN puts the magnetic metals Cr, Fe and Co too low in energy beside many of their compounds, so one that has been made can seem unstable, most of all where that element is among its competing phases.", "r²SCAN can give a metal moments that are too large, or that the real one lacks, and can choose the wrong order."], "structure": {"cell": {"a": 4.384, "c": 11.01}, "sites": [["Sr", "2a", 0, 0, 0], ["Co", "4d", 0, 0.5, 0.25], ["Sb", "4e", 0, 0, 0.3583]], "relaxed_in": "r²SCAN", "starting_structure": "a calculated one from the Alexandria database"}, "values": {"anisotropy_constant_MJ_per_m3": -0.21, "anisotropy_energy_meV_per_magnetic_atom": -0.071, "easy_plane_at_right_angles_to": "c", "direction_is_clear_of_the_k_point_error": true, "field_that_turns_it_out_of_the_plane_T": 2.6, "spin_magnetisation_T": 0.21, "orbital_moments_μB": {"spins along c": {"Co": 0.061}, "spins along a": {"Co": 0.06}}}, "ground_state": {"method": "r²SCAN", "program": "dft", "energy_above_hull_meV_per_atom": 159, "magnetic_order": "ferromagnetic"}, "notes_on_the_results": {"notes": ["Spin–orbit coupling is added to the collinear state by second variation. In r²SCAN the spin moments within atomic spheres are Co 1.03 μB.", "The spins lie in the plane at right angles to c. Along c they cost 0.071 meV per magnetic atom more, so K = −0.214 MJ/m³, to within about 0.036 from the k-points and how they are summed.", "In meV per magnetic atom, the energy along a less that along c is made of −0.070 from spin–orbit coupling in second variation with smearing, +0.004 from removing the smearing and −0.005 from the dipolar fields between the atoms (without a sample's shape). Half the change in each element's spin–orbit energy is Sr −0.008, Co −0.164, Sb +0.106. That splits what two elements cause together equally between them, and would add up to the first part if second order were exact.", "Orbital moments are means over a site's atoms, projected on orthogonalised (Löwdin) atomic orbitals, in second variation, and positive where parallel to the atom's spin.", "As a magnet it has no easy axis, and so no magnetic hardness.", "The dipolar part is summed over the spin density of the run without spin–orbit coupling. It leaves out each atom's field on itself, taking an atom to be all the points that lie nearest to it. With touching spheres as the atoms, it would be −0.004 meV per magnetic atom, in place of −0.005.", "In its projected form, r²SCAN sees the spin density only along the direction that is being tested, so a tilt of the spins away from that direction has no exchange field.", "The finest k-mesh has 3,456 points. The directions' energies are summed on it by tetrahedra, which have no smearing but converge more slowly with the k-mesh. The density, the spin and orbital moments and the elements' shares have a Gaussian smearing of 0.1 eV. The PAW data and the cutoff, of 561 eV, are the defaults of the DFT code."]}, "run_times": {"this_property": ["r²SCAN single point (5 atoms, 432 k-points, spin-polarised): 17 s on 4 vCPUs (Intel Xeon).", "NumPy and SciPy, dipolar sum over the spin density: 4 s on 4 vCPUs (Intel Xeon).", "r²SCAN single point with force-theorem magnetic anisotropy, continued from the converged state (5 atoms, 432 k-points, 3,456-point k-mesh for the non-self-consistent bands, spin-polarised): 1.9 min on 4 vCPUs (Intel Xeon).", "Together these used 9.1 vCPU-minutes."]}}